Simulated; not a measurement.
{"formula": "CrI2", "space_group": "Cmc2_1", "property": "relaxed structure and formation energy", "method": {"name": "r²SCAN+U+rVV10 (U = 1 eV on Cr)", "program": "our DFT code", "known_error": "On oxides and halides with a U in our tests, it missed measured formation enthalpies by 0.03 eV per atom and volumes by 2% on average. Its competing phases and elements may have used any of our builds. Put on one zero, their energies agreed within 0.13 meV per atom in nine of ten, but about one magnetic run in fifty ended in another state."}, "notes": ["The values with spin–orbit coupling rest on a further run, with no atom moved and the spins started along c. All the others leave it out. In our tests on six compounds, our DFT code and VASP differed by 0.01 eV per atom on average in the coupling's effect on the formation energy.", "The hull is built from a list of measured and predicted phases of these elements, in the same method. Most of those were relaxed by a learned potential and then loosely by DFT, which in a few left the potential's cell as it was.", "The energies of the metals with a U, and of O₂, F₂ and Cl₂, each have a shift that is fitted to measured formation enthalpies.", "A label such as I1 counts that element's sites, in the structure's order.", "The formation energy is relative to Cr's fitted energy and solid I₂.", "Its gap is called direct or indirect in the zone of the magnetic cell, which is twice as large as the crystal's primitive cell and folds its bands.", "In our tests on five chlorides and bromides, the gap in r²SCAN with a U was up to 1.5 eV too narrow.", "r²SCAN+U+rVV10 can choose the wrong magnetic order, or give one to a crystal that really has none."], "caution": "Some of these results are doubtful; see the notes after them.", "structure": {"cell": {"a": 3.945, "b": 7.559, "c": 13.557}, "sites": [["Cr", "4a", 0, 0.1632, 0], ["I", "4a", 0, 0.2065, 0.378], ["I", "4a", 0, 0.4679, 0.6219]], "relaxed_in": "r²SCAN+U+rVV10 (U = 1 eV on Cr)", "before_relaxation": {"source": "a calculated one from the Materials Project", "space_group": "Cmc2_1", "cell": {"a": 3.951, "b": 8.042, "c": 14.657}, "sites": [["Cr", "4a", 0, 0.2047, 0], ["I", "4a", 0, 0.2089, 0.3802], ["I", "4a", 0, 0.4132, 0.6116]]}}, "values": {"formation_energy_eV_per_atom": -0.57, "energy_above_hull_meV_per_atom": 0, "band_gap_eV": 1.19, "gap_is_direct": false, "least_direct_gap_eV": 1.32, "density_g_per_cm3": 5.02, "volume_Å3_per_atom": 33.69, "magnetic_order": "antiferromagnetic", "kind_of_order_is_decided_in_this_method": true, "net_moment_μB_per_formula_unit": 0.0, "formation_energy_with_spin_orbit_eV_per_atom": -0.553, "band_gap_with_spin_orbit_eV": 1.17, "dimensions_of_bonding": 2, "is_polar": true, "nearest_neighbours_Å": {"Cr–I": 2.76}, "neighbours": {"Cr": "6 I (4 at 2.76, 1 at 3.24 and 1 at 3.25 Å) [CrI₆ octahedron, uneven bonds]", "I1": "3 Cr (2 at 2.76 and 1 at 3.25 Å, the nearest two 91° apart)", "I2": "3 Cr (2 at 2.76 and 1 at 3.24 Å, the nearest two 91° apart)"}, "shortest_distances_of_other_pairs_Å": {"Cr–Cr": 3.94}, "lowest_mixture_of_other_formulas": [{"formula": "CrI3", "space_group": "P3_112", "share_of_atoms": 0.889, "formation_energy_eV_per_atom": -0.566, "structure_is_from": "the Materials Project"}, {"formula": "Cr", "share_of_atoms": 0.111}], "energy_above_that_mixture_meV_per_atom": -66}, "measured": ["Measured on CrI2 (phase not stated): density 5.1 g/cm³ (298 K).", "Measured on CrI2 (phase not stated): density 5.196 g/cm³.", "Measured: formation enthalpy -159 kJ/mol (orthorhombic).", "Measured: volume 33.43 Å³/atom (diffraction)."], "notes_on_the_results": {"notes": ["DFT reaches this structure both by itself and after a learned potential has taken the relaxation's first steps. No distortion of lower symmetry was looked for, except any that an order of spins or orbitals brings, so the crystal may be unstable against one.", "The crystal's relaxation moved far from the starting structure.", "Through its 6 I, Cr shares edges with 6 Cr.", "The strongest bonds, judged by their lengths, form layers, and the shortest contact between those is I–I at 4.21 Å.", "Another structure of this formula, one from the Materials Project in space group C2/m, lies 1 meV per atom above the crystal, which counts as a tie, and has nearly the same volume.", "The lowest calculated mixture of competing phases rests on the fitted energy of Cr, with which that metal's compounds are usually off by 0.1 eV for each of its atoms, and seldom by over 0.3. Alloys and other metal-rich compounds of Cr are left out in r²SCAN+U+rVV10, and one of them might lower the mixture.", "Occupations of the d shells' natural orbitals, out of 1 for each spin, with U = 1 eV on Cr: Cr, majority 0.99 × 3, 0.98, 0.40 and minority 0.18, 0.08, 0.04, 0.03 × 2.", "The electrons with a U may settle in several states, and this is the lowest that a search found in this cell."]}, "run_times": {"relaxation_and_ground_state": ["Our DFT code, r²SCAN+U+rVV10 single point, 17 runs (spin-polarised): from 11 s (6 atoms, 96 k-points, light settings) to 49 s (12 atoms, 48 k-points, light settings) on 4 vCPUs, summing to 7.5 min.", "Our DFT code, r²SCAN+U+rVV10 single point, 6 runs (spin-polarised, light settings): from 8 s (12 atoms, 48 k-points) to 16 s (12 atoms, 80 k-points) on 16 vCPUs (AMD EPYC), summing to 69 s.", "Our DFT code, r²SCAN+U+rVV10 search for the lowest filling of the orbitals, 3 runs (spin-polarised, light settings): from 53 s to 74 s (both of those: 6 atoms, 12 k-points) on 4 vCPUs, summing to 3.0 min.", "Our DFT code, r²SCAN+U+rVV10 relaxation, 5 runs (spin-polarised): from 13 s (6 atoms, 48 k-points, 2 steps) to 1.8 min (12 atoms, 120 k-points, 4 steps) on 4 vCPUs, summing to 3.9 min.", "Our DFT code, r²SCAN+U+rVV10 relaxation (6 atoms, 240 k-points, spin-polarised, 2 steps): 17 s on 16 vCPUs (AMD EPYC).", "Our DFT code, r²SCAN+U+rVV10 single point with band energies, 2 runs (12 atoms, 120 k-points, spin-polarised): 15 s (bands at 15 k-points) and 20 s (bands at 39 k-points) on 16 vCPUs (AMD EPYC).", "Our DFT code, r²SCAN+U+rVV10 single point with band energies, 2 runs (12 atoms, spin-polarised): 25 s (16 k-points, bands at 14 k-points) and 65 s (120 k-points, bands at 34 k-points) on 4 vCPUs (Intel Xeon 6975P-C).", "Our DFT code, r²SCAN+U+rVV10+SOC single point with band energies (12 atoms, 16 k-points, bands at 14 k-points): 45 s on 16 vCPUs (Intel Xeon).", "Together these used 1.8 vCPU-hours."]}}